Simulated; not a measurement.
{"formula": "In11Sn", "space_group": "P6/mmm", "property": "Bader charges", "method": {"name": "r²SCAN, with Bader's analysis of the density", "program": "our DFT code", "known_error": "In our tests on over 100 crystals, our DFT code's and VASP's mean charges of an element differed by 0.01 e in the median, and by about 0.3 e at most, in perchlorates, where our DFT code's match a calculation with all the electrons."}, "notes": ["Sites are numbered by element in the order of the structure's list, and are given only where an element's atoms differ by 0.05 e or more.", "A Bader charge is not an oxidation state: in a salt it's usually smaller, and in an alloy it also counts how the atoms share the space.", "Our own script averages the atoms' charges, and gives any maximum of the density on a bond between two like atoms of a non-metal or metalloid to those atoms.", "Electrons between the atoms, as in an electride, count as an atom's unless the density has a maximum there.", "The values leave out spin–orbit coupling.", "The remaining notes are on the crystal's structure and ground state.", "r²SCAN puts grey tin, the reference for Sn, about 0.1 eV per atom too far below white tin, the metal (against the real difference in Mehl et al., arXiv:2010.07168). So a metal's formation energy can be about 0.1 eV too high for each Sn atom, as our fit to measured intermetallics also finds, with a wide scatter. That changes its energy above the hull only where elemental Sn is a competing phase."], "structure": {"cell": {"a": 10.735, "c": 3.2}, "sites": [["In", "2c", "1/3", "2/3", 0], ["In", "3f", 0.5, 0, 0], ["In", "6m", 0.1695, 0.339, 0.5], ["Sn", "1a", 0, 0, 0]], "relaxed_in": "r²SCAN", "starting_structure": "a calculated one from the Alexandria database"}, "values": {"mean_charges_e": {"In": 0.01, "Sn": -0.1}, "charges_of_unlike_sites_e": {"In1": -0.04, "In2": 0.02, "In3": 0.02}, "mean_basin_volumes_Å3": {"In": 26.3, "Sn": 29.6}}, "ground_state": {"method": "r²SCAN", "program": "our DFT code", "energy_above_hull_meV_per_atom": 53, "magnetic_order": "none"}, "run_times": {"this_property": ["Our DFT code, r²SCAN single point with Bader charges (12 atoms, 400 k-points): 32 s on 4 vCPUs (AMD EPYC)."]}}